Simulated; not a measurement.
{"formula": "NaBa3NbO6", "space_group": "R-3c", "property": "large polarons", "method": {"name": "r²SCAN, by Fröhlich's model and Feynman's solution of it, from the band masses, the Born charges and the vibrations at Γ", "program": "dft", "known_error": "In our tests on six simple semiconductors and halides, the electrons' coupling lay within 20% of the value that follows from measurements in five (listed by Devreese, arXiv:cond-mat/0004497) and was half of it in CuCl (whose measured phonon we took from memory), and holes, edges of d or f bands and compounds of Pb, Bi or Po weren't tested."}, "notes": ["Masses are in electron masses, at the polar phonons' energy from each band edge, and α is the Fröhlich coupling. The model leaves out short-range forces, which can trap a carrier whatever its α.", "Here k is in the reciprocal vectors of the cell that is given.", "The remaining notes are on the crystal's structure and ground state.", "In a wide-gap oxide of Ti, V, Nb, Ta, Mo or W, the gap in r²SCAN is typically 0 to 15% below the measured edge of absorption, by our tests."], "values": {"electron_frohlich_coupling": 3.33, "electron_polaron_binding_meV": 214, "electron_polaron_mass_m_e": 2.5, "hole_frohlich_coupling": 6.7, "hole_polaron_binding_meV": null, "hole_polaron_mass_m_e": null, "mean_longitudinal_polar_phonon_meV": 61}, "structure": {"cell": {"a": 10.29, "c": 11.934}, "sites": [["Na", "6a", 0, 0, 0.25], ["Ba", "18e", 0.3525, 0, 0.25], ["Nb", "6b", 0, 0, 0], ["O", "36f", 0.0204, 0.1688, 0.4019]], "relaxed_in": "r²SCAN", "starting_structure": "a calculated one from the Materials Project"}, "ground_state": {"method": "r²SCAN", "program": "dft", "energy_above_hull_meV_per_atom": 0, "magnetic_order": "none"}, "notes_on_the_results": {"notes": ["ε∞ is 4.00 and ε₀ is 22.0, and 1/ε∞ − 1/ε₀, as a mean over directions, is 0.204. The longitudinal polar modes that screen most lie between 27 and 76 meV.", "Electrons, at the zone-boundary point k = (0.5, 0.5, 0): the conductivity mass is 1.2, and α uses ⟨√m⟩² = 1.2. Summed over the polar modes, α is 3.33, and with a mean phonon of 61 meV the length √(ħ/2mω) is 7.3 Å. The polaron is bound by 214 meV, and its mass is 2.5. By direction and band, the masses run from about 0.62 to 1.9 or more, so one mass stands for them only roughly.", "Holes, at the zone-boundary point k = (0.5, 0.5, 0): the conductivity mass is 4.9, and α uses ⟨√m⟩² = 4.7. Summed over the polar modes, α is 6.70, and with a mean phonon of 61 meV the length √(ħ/2mω) is 3.6 Å. The polaron is bound by 470 meV, and its mass is 75. With the band's anisotropy, the coupling adds to the polaron's mass, to first order, as α = 7.94 would in a round band. By direction and band, the masses run from about 2.2 to 21 or more, so one mass stands for them only roughly. The polaron's binding and mass count as no value, since so strongly coupled a carrier may well trap itself and hop, which a large polaron's model doesn't describe.", "Each band within 0.12 eV of an edge is calculated out to 0.4 Å⁻¹ from it, and interpolated smoothly between the calculated directions. The conductivity mass is from the carriers' mean squared speed in those bands, by Boltzmann's weights. Their kT is set to two fifths of the phonons' energy, so that a parabolic band's current would be carried at that energy.", "For the coupling and the range of masses, a band is taken as a parabola in each direction, which understates α and the polaron's mass where it flattens further out. Where it doesn't reach the phonons' energy, the parabola is fitted where it comes nearest to that, and is rough. In the coupling, a split-off band counts by its Boltzmann factor at 300 K, or is left out if it's over 0.04 eV away and flat in some direction. A polaron's mass is the conductivity mass times the factor that Feynman's whole solution gives for the ellipsoid that best fits its band."]}, "run_times": {"this_property": ["r²SCAN DFPT Γ-point phonons, permittivity and Born charges with their ground state (22 atoms, 32 k-points, further k-points of its own for the field's response): 4.5 min on 4 vCPUs (Intel Xeon Platinum 8259CL).", "r²SCAN single point with band energies (22 atoms, 32 k-points, bands at 105 k-points): 17 s on 16 vCPUs (AMD EPYC).", "Together these used 22 vCPU-minutes."]}}